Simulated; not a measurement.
{"formula": "HgZn2Se3", "space_group": "Cc", "property": "point defect", "of": {"defect": "Hg on Zn's site", "site": ["Zn", "4a", 0.0034, 0.2545, 0.5056]}, "method": {"name": "r²SCAN+rVV10 supercell at one k-point, searched from several starting structures in PBEsol, corrected for its size, and set against HSE06's band edges", "program": "VASP 6.6.1, with our DFT code for the band edges and the permittivity, and pydefect 0.10.1 for the correction", "known_error": "This sort of defect wasn't checked systematically, but donors' levels deeper than 0.1 eV were 0.4 eV from measured ones on average, and anion vacancies' 0.6 eV; formation energies were 0.5 eV off for Schottky and Frenkel pairs, nearly all in halides, and a like calculation of neutral oxygen vacancies was 0.8 eV off."}, "notes": ["Charges from +2 to −2 were calculated, in a supercell of 48 atoms whose images lie 10.8 Å apart. There, at one mean-value k-point, away from Γ, VASP relaxed 16 defect structures with PBEsol, and then, with r²SCAN+rVV10, the best at each charge that the defect held. A relaxation stops, often at its first step in the second functional, once it is predicted to gain under 4 meV more in the first or 8 meV in the second, and that gain is counted. One that runs out of steps may have up to 50 meV left. The size correction (after Kumagai and Oba) uses a static permittivity of 12.6 to 13.4 by axis. Of two sites it is on the one that is lowest at a charge of 0, by 0.03 eV in PBEsol. Its other charges were started only there, and on another site its levels may differ.", "An electron that might trap itself beside it wasn't sought. Only the nearest neighbours are listed, so longer bonds may be left out.", "The remaining notes are on the crystal's structure and ground state.", "Without spin–orbit coupling, a narrow gap in r²SCAN+rVV10 of a compound of Sb, Te, Hg or Tl can be too wide as well as too narrow.", "With spin–orbit coupling a gap in r²SCAN+rVV10 is usually too narrow, so it needn't be nearer the real one than the gap without."], "caution": "Some of these results are doubtful; see the notes after them.", "values": {"host_band_gap_eV": 1.44, "stable_charges": [0], "transition_levels": [], "formation_energy_with_fermi_level_at_valence_band_top_eV": {"0": 0.14}, "formation_energy_with_fermi_level_in_mid_gap_eV": 0.14, "growth_for_these_energies": {"favours_the_defect": "most", "chemical_potentials_from_elements_at_0_K_eV": {"Hg": 0.0, "Zn": -1.15}, "in_equilibrium_with": ["the phases into which the crystal would decompose, in its place", "solid HgSe from the Materials Project", "solid ZnSe from the Materials Project"]}}, "structure": {"cell": {"a": 7.094, "b": 12.335, "c": 7.073, "beta": 109.09}, "sites": [["Hg", "4a", 0, 0.0873, 0], ["Zn", "4a", 0.0025, 0.417, 0.0037], ["Zn", "4a", 0.0034, 0.2545, 0.5056], ["Se", "4a", 0.1055, 0.4184, 0.3698], ["Se", "4a", 0.1379, 0.2629, 0.8726], ["Se", "4a", 0.1405, 0.0947, 0.3961]], "relaxed_in": "r²SCAN+rVV10", "starting_structure": "a calculated one from the Alexandria database"}, "ground_state": {"method": "r²SCAN+rVV10", "program": "our DFT code", "energy_above_hull_meV_per_atom": 15, "magnetic_order": "none"}, "notes_on_the_results": {"notes": ["Aligned by the mean electrostatic potential, HSE06's valence-band top lies 0.29 eV below r²SCAN+rVV10's, and its conduction-band bottom 0.28 eV above r²SCAN+rVV10's, whose gap is 0.87 eV with the supercell's settings. These values leave out spin–orbit coupling, which narrows the ground state's gap by 0.11 eV. Unless it is said below, a deep level stays put while those edges move, so its depth changes by that edge's shift.", "The defect is neutral at every Fermi level, with no level in the gap.", "At a charge of 0, it has 4 Se at 2.60 to 2.65 Å, where Zn had 4 Se at 2.43 to 2.46 Å.", "These energies put the crystal 15 meV per atom above its competing phases of other formulas, which is within the functional's error, so it is taken as level with them, which narrows the chemical potentials' range or fixes them.", "With the Fermi level at the valence-band top, the formation energy is 1.28 eV at a charge of +2. By these runs that charge is never stable, and in a larger cell the defect may not keep it."]}, "run_times": {"this_property": ["Our DFT code, r²SCAN single point, 2 runs (12 atoms): 14 s (36 k-points) and 34 s (135 k-points) on 4 vCPUs (AMD EPYC).", "Our DFT code, r²SCAN single point with band energies (12 atoms, 100 k-points, bands at 150 k-points): 22 s on 16 vCPUs (AMD EPYC).", "Our DFT code, r²SCAN single point with band energies, 2 runs (12 atoms): 22 s (4×4×4 k-mesh, bands at 4 k-points) and 26 s (100 k-points, bands at 5 k-points) on 4 vCPUs (AMD EPYC).", "Our DFT code, HSE06 single point (12 atoms, 4×4×4 k-mesh): 2.6 min on 16 vCPUs (AMD EPYC).", "Our DFT code, r²SCAN DFPT Γ-point phonons, permittivity and Born charges with their ground state (12 atoms, 100 k-points, further k-points of its own for the field's response): 3.1 min on 16 vCPUs (AMD EPYC).", "pydefect, finite-size charge corrections, 13 runs: 2 to 3 s each on 4 vCPUs, summing to 31 s.", "Its runs, timed or not, include those on the perfect crystal, and any on an element, but not those behind its hull of competing phases."]}}